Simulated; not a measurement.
{"formula": "AgCoF6", "space_group": "P-1", "property": "infrared spectrum", "method": {"name": "r²SCAN+U+rVV10 (U = 2.3 eV on Co), from the harmonic vibrations at Γ and the Born charges, with those charges from Berry phases, and with the electronic permittivity in HSE06", "program": "dft", "known_error": "In our tests of r²SCAN on 200 measured infrared and Raman lines of 41 crystals, half of the frequencies were within 1.6% and nine in ten within 7%, soft ones worst, but no intensity was compared with a measurement; none of those tests was on a magnet."}, "notes": ["In our tests HSE06's electronic permittivity was 5% below the measured one in MnO, and 7 to 25% below PBEsol+U's in four oxides.", "By symmetry, the optical modes are 9Ag, seen in Raman spectra alone; and 12Au, seen in infrared spectra alone.", "Only a few kinds of bond are examined in naming a mode's motion, so it may also stretch others.", "The lines are at their harmonic, transverse frequencies. Stability away from Γ wasn't calculated. Intensities are areas, averaged over directions and for a mole of the formula as it's written. A relative one has the largest as 100, and is null where symmetry forbids the line. Only the main shares of the kinetic energy are given.", "The remaining notes are on the crystal's structure and ground state.", "In our tests on five chlorides and bromides, the gap in r²SCAN with a U was up to 1.5 eV too narrow. We have tested no fluoride, whose gap may be several eV too narrow.", "r²SCAN+U+rVV10 can choose the wrong magnetic order, or give one to a crystal that really has none."], "caution": "Some of these results are doubtful; see the notes after them.", "values": {"infrared_active_lines": 12, "strongest_line_cm-1": 651, "its_intensity_km_per_mol": 543, "total_intensity_km_per_mol": 2311, "highest_polar_longitudinal_frequency_cm-1": 725, "lines": [{"frequency_cm-1": 114, "symmetry": "Ag", "relative_intensity": null, "raman_active": true, "kinetic_energy": "F 100%"}, {"frequency_cm-1": 116, "symmetry": "Au", "relative_intensity": 12, "raman_active": false, "kinetic_energy": "F 89%"}, {"frequency_cm-1": 147, "symmetry": "Ag", "relative_intensity": null, "raman_active": true, "kinetic_energy": "F 100%"}, {"frequency_cm-1": 166, "symmetry": "Au", "relative_intensity": 5, "raman_active": false, "kinetic_energy": "Ag 39%, Co 35%, F 26%"}, {"frequency_cm-1": 181, "symmetry": "Au", "relative_intensity": 5, "raman_active": false, "kinetic_energy": "F 61%, Ag 27%"}, {"frequency_cm-1": 199, "symmetry": "Au", "relative_intensity": 8, "raman_active": false, "kinetic_energy": "F 78%, Ag 19%"}, {"frequency_cm-1": 204, "symmetry": "Ag", "relative_intensity": null, "raman_active": true, "kinetic_energy": "F 100%"}, {"frequency_cm-1": 217, "symmetry": "Au", "relative_intensity": 32, "raman_active": false, "kinetic_energy": "Co 50%, F 40%"}, {"frequency_cm-1": 222, "symmetry": "Au", "relative_intensity": 4, "raman_active": false, "kinetic_energy": "F 80%"}, {"frequency_cm-1": 234, "symmetry": "Au", "relative_intensity": 35, "raman_active": false, "kinetic_energy": "Co 51%, F 42%"}, {"frequency_cm-1": 244, "symmetry": "Ag", "relative_intensity": null, "raman_active": true, "kinetic_energy": "F 100%"}, {"frequency_cm-1": 255, "symmetry": "Ag", "relative_intensity": null, "raman_active": true, "kinetic_energy": "F 100%"}, {"frequency_cm-1": 303, "symmetry": "Ag", "relative_intensity": null, "raman_active": true, "kinetic_energy": "F 100%"}, {"frequency_cm-1": 347, "symmetry": "Au", "relative_intensity": 12, "raman_active": false, "kinetic_energy": "F 71%, Co 22%", "motion": "stretches Co–F"}, {"frequency_cm-1": 361, "symmetry": "Au", "relative_intensity": 17, "raman_active": false, "kinetic_energy": "F 73%, Co 19%", "motion": "stretches Co–F"}, {"frequency_cm-1": 438, "symmetry": "Ag", "relative_intensity": null, "raman_active": true, "kinetic_energy": "F 100%"}, {"frequency_cm-1": 474, "symmetry": "Ag", "relative_intensity": null, "raman_active": true, "kinetic_energy": "F 100%"}, {"frequency_cm-1": 549, "symmetry": "Au", "relative_intensity": 99, "raman_active": false, "kinetic_energy": "F 77%, Ag 22%"}, {"frequency_cm-1": 560, "symmetry": "Au", "relative_intensity": 95, "raman_active": false, "kinetic_energy": "F 78%, Ag 21%"}, {"frequency_cm-1": 567, "symmetry": "Ag", "relative_intensity": null, "raman_active": true, "kinetic_energy": "F 100%", "motion": "stretches Co–F"}, {"frequency_cm-1": 651, "symmetry": "Au", "relative_intensity": 100, "raman_active": false, "kinetic_energy": "F 63%, Co 37%", "motion": "stretches Co–F"}]}, "structure": {"cell": {"a": 4.846, "b": 4.898, "c": 5.343, "alpha": 64.71, "beta": 89.09, "gamma": 63.6}, "sites": [["Ag", "1a", 0, 0, 0], ["Co", "1f", 0.5, 0, 0.5], ["F", "2i", 0.1056, 0.1456, 0.2536], ["F", "2i", 0.2424, 0.1749, 0.7477], ["F", "2i", 0.456, 0.4161, 0.2861]], "relaxed_in": "r²SCAN+U+rVV10 (U = 2.3 eV on Co)", "starting_structure": "a calculated one, made by putting other elements into a structure from the Materials Project or the Crystallography Open Database and relaxing it with the learned potential PET-OMat"}, "ground_state": {"method": "r²SCAN+U+rVV10", "program": "dft", "energy_above_hull_meV_per_atom": 14, "magnetic_order": "antiferromagnetic"}, "notes_on_the_results": {"notes": ["The second strongest line, at 549 cm⁻¹, is 99% as strong as the strongest, so a small error could make them change places.", "The Born charges, as means over directions and each element's atoms, are 2.61 for Ag, 3.52 for Co and −1.02 for F. A line's dipole needn't follow from the mean Born charges, since their principal values run from 1.72 to 3.16 for Ag and from −2.12 to −0.31 for F."]}, "run_times": {"this_property": ["r²SCAN+U+rVV10 finite-difference Γ-point phonons with their ground state (16 atoms, 120 k-points, spin-polarised): 5.7 min on 16 vCPUs (AMD EPYC).", "r²SCAN+U+rVV10 single point with Berry-phase polarisation, 25 runs (16 atoms, 280 k-points, spin-polarised): 17 to 60 s each on 16 vCPUs, summing to 20 min.", "HSE06 single point (16 atoms, 48 k-points, spin-polarised): 5.2 min on 16 vCPUs (AMD EPYC).", "HSE06 DFPT permittivity and Born charges with their ground state (16 atoms, 48 k-points, further k-points of its own for the field's response, spin-polarised): 7.1 min on 32 vCPUs (AMD EPYC).", "Together these used 12 vCPU-hours."]}}